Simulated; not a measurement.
{"formula": "MgSO4·H2O", "space_group": "C2/c", "property": "electric field gradients and quadrupole couplings", "method": {"name": "r²SCAN", "program": "dft", "known_error": "In our tests on 74 crystals, 83 quadrupole couplings of various elements lay typically 10% from the measured ones, and within 25% four times in five, though small ones can be far off."}, "notes": ["The gradients are for atoms at rest. Vzz is the tensor's principal value of largest size. A coupling is the size of eQVzz/h, for the isotope's tabulated quadrupole moment Q (Stone, IAEA, INDC(NDS)-0833, 2021). A site's number counts its element's sites in the structure's order.", "Our tests had no ²H. Where water or a CH₃, NH₃ or NH₄ group turns, a measured coupling is an average, and can be far smaller.", "The remaining notes are on the crystal's structure and ground state.", "The gap in r²SCAN is typically 20 to 30% too narrow, by our tests."], "caution": "Some of these results are doubtful; see the notes after them.", "values": {"sites": {"Mg": {"Vzz_1e21_V_per_m2": 1.06, "asymmetry": 0.26, "Vzz_axis": "towards a neighbouring O", "isotope": "25Mg", "quadrupole_coupling_size_MHz": 5.1, "highest_NQR_line_MHz": 1.51}, "H": {"Vzz_1e21_V_per_m2": 3.14, "asymmetry": 0.08, "isotope": "2H", "quadrupole_coupling_size_MHz": 0.217, "highest_NQR_line_MHz": 0.167}, "S": {"Vzz_1e21_V_per_m2": -1.13, "asymmetry": 0.97, "isotope": "33S", "quadrupole_coupling_size_MHz": 1.9, "highest_NQR_line_MHz": 1.09}, "O1": {"Vzz_1e21_V_per_m2": -11.2, "asymmetry": 0.92, "isotope": "17O", "quadrupole_coupling_size_MHz": 6.91, "highest_NQR_line_MHz": 1.85}, "O2": {"Vzz_1e21_V_per_m2": 13.9, "asymmetry": 0.06, "isotope": "17O", "quadrupole_coupling_size_MHz": 8.6, "highest_NQR_line_MHz": 2.58}, "O3": {"Vzz_1e21_V_per_m2": 13.9, "asymmetry": 0.19, "isotope": "17O", "quadrupole_coupling_size_MHz": 8.62, "highest_NQR_line_MHz": 2.57}}}, "structure": {"cell": {"a": 6.783, "b": 7.775, "c": 7.507, "beta": 116.09}, "sites": [["Mg", "4c", 0.25, 0.25, 0], ["H", "8f", 0.0875, 0.0439, 0.7057], ["S", "4e", 0, 0.4113, 0.25], ["O", "4e", 0, 0.8812, 0.25], ["O", "8f", 0.0259, 0.3037, 0.1013], ["O", "8f", 0.1972, 0.477, 0.8466]], "relaxed_in": "r²SCAN", "starting_structure": "a measured one from the Crystallography Open Database"}, "ground_state": {"method": "r²SCAN", "program": "dft", "energy_above_hull_meV_per_atom": 0, "magnetic_order": "none"}, "notes_on_the_results": {"notes": ["Where the asymmetry is near 1, Vzz's sign and axis say little."]}, "run_times": {"this_property": ["r²SCAN single point with electric field gradients (18 atoms, 243 k-points): 5 s on 16 vCPUs (AMD EPYC)."]}}